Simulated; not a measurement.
{"formula": "Co2CuSnGe", "space_group": "Pmma", "property": "orbital make-up of the electronic states", "method": {"name": "r²SCAN, with Löwdin's projections of the states", "program": "our DFT code", "known_error": "In our tests on 61 crystals, our DFT code and VASP agreed within 0.05 eV on a centre and 1 point on a share nine times in ten, but another choice of orbitals often changes a share by 10 to 60% of itself, and typically moves a centre by 0.1 eV, or by 0.3 for an early metal's d and 0.7 for a metal's p."}, "notes": ["Our DFT code projects the states on free atoms' orbitals, made orthogonal by Löwdin's method, and our own script averages over energy, so counts and shares are approximate.", "A shell's centre is the mean energy of the middle 80% of its filled states, over all its element's atoms, and its marks are the means around their 10% and 90% points. Its count includes its share of the bonds, so a formally empty shell has one too.", "Energies are from the Fermi level, and states are counted down to −12 eV, or −17 for Sn 5s, Sn 5p, Ge 4s and Ge 4p. A shell may have gaps between its marks, so its centre is a mean and needn't be a level. Weight in a distant band can pull a mark far out, and the centre too.", "Densities of states are of both spins, and are converged to about 5%, except beside narrow peaks and in dips. Those at the Fermi level are averaged over about 0.1 eV, so beside a steep edge they take in its tail.", "The rest of the states lies in shells that aren't named, such as most elements' outer s, or in no orbital, as between the atoms. Most metals' empty p shells aren't projected on, so their neighbours' counts and shares take in part of that weight.", "These states are calculated without spin–orbit coupling, which would split Sn 5p.", "The remaining notes are on the crystal's structure and ground state.", "r²SCAN puts the magnetic metals Cr, Fe and Co too low in energy beside many of their compounds, so one that has been made can seem unstable, most of all where that element is among its competing phases. r²SCAN puts grey tin, the reference for Sn, about 0.1 eV per atom too far below white tin, the metal (against the real difference in Mehl et al., arXiv:2010.07168). So a metal's formation energy can be about 0.1 eV too high for each Sn atom, as our fit to measured intermetallics also finds, with a wide scatter. That changes its energy above the hull only where elemental Sn is a competing phase.", "r²SCAN can give a metal moments that are too large, or that the real one lacks, and can choose the wrong order."], "caution": "The crystal's structure or ground state is in some doubt; see the notes after the results.", "values": {"filled_shells": {"Co 3d": {"electrons_per_atom": 8.0, "centre_eV": -1.89, "lower_mark_eV": -4.0, "upper_mark_eV": -0.6}, "Cu 3d": {"electrons_per_atom": 9.7, "centre_eV": -3.3, "lower_mark_eV": -4.5, "upper_mark_eV": -2.0}, "Sn 5s": {"electrons_per_atom": 1.4, "centre_eV": -8.24, "lower_mark_eV": -10.8, "upper_mark_eV": -3.9}, "Sn 5p": {"electrons_per_atom": 2.8, "centre_eV": -4.1, "lower_mark_eV": -8.2, "upper_mark_eV": -1.4}, "Ge 4s": {"electrons_per_atom": 1.5, "centre_eV": -9.34, "lower_mark_eV": -11.3, "upper_mark_eV": -4.5}, "Ge 4p": {"electrons_per_atom": 3.0, "centre_eV": -4.11, "lower_mark_eV": -7.2, "upper_mark_eV": -1.5}}, "states_at_the_fermi_level_per_eV_per_atom": 0.44, "mean_states_per_eV_per_atom_in_ranges_from_the_fermi_level": {"−1.5 to 0 eV": 1.05, "−0.3 to 0 eV": 0.5, "0 to 0.3 eV": 0.42, "0 to 1.5 eV": 0.46}, "shares_at_the_fermi_level_percent": {"Co 3d": 65, "Ge 4p": 13, "Sn 5p": 9, "Cu 3d": 4, "Sn 5s": 1, "Ge 4s": 1, "the rest": 6}, "states_at_the_fermi_level_per_eV_per_atom_of_its_element": {"Co 3d": 0.72, "Cu 3d": 0.096, "Sn 5s": 0.032, "Sn 5p": 0.2, "Ge 4s": 0.024, "Ge 4p": 0.3}}, "structure": {"cell": {"a": 4.987, "b": 4.136, "c": 6.741}, "sites": [["Co", "2a", 0, 0, 0], ["Co", "2e", 0.25, 0, 0.3611], ["Cu", "2d", 0, 0.5, 0.5], ["Sn", "2f", 0.25, 0.5, 0.1329], ["Ge", "2e", 0.25, 0, 0.7023]], "relaxed_in": "r²SCAN", "starting_structure": "a calculated one, made by putting other elements into a structure from the Materials Project or the Crystallography Open Database and relaxing it with the learned potential PET-OMat"}, "ground_state": {"method": "r²SCAN", "program": "our DFT code", "energy_above_hull_meV_per_atom": 47, "magnetic_order": "ferromagnetic", "kind_of_order_is_decided_in_this_method": false}, "notes_on_the_results": {"notes": ["Within 1.5 eV of the Fermi level the density of states, per eV and atom and averaged over about 0.1 eV, is highest (1.53) at −0.80 eV. Within 1.5 eV of the Fermi level it is lowest (0.39) at +1.40 eV.", "The remaining notes are on the crystal's structure and ground state.", "The magnetic order is undecided, since the lowest states are too close to rank with confidence."]}, "run_times": {"this_property": ["Our DFT code, r²SCAN single point with density of states (10 atoms, 378 k-points, 2,080-point k-mesh for the density of states, spin-polarised): 72 s on 16 vCPUs (AMD EPYC)."]}}